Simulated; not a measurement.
{"formula": "Al2TeS2", "space_group": "I4_1md", "property": "surface energy and band edges", "of": {"face": "(1 1 0)", "termination": "S, with Al at 0.12 Å beneath it as cut"}, "method": {"name": "r²SCAN+rVV10 on a slab, with HSE06 for the band edges that are marked so", "program": "dft", "known_error": "In our tests on ten faces, ionisation energies were on average 0.4 eV off in HSE06 and 0.8 in r²SCAN, and up to 1.1 and 1.7 too low (MgO), and seven faces' affinities 0.3 and 0.4 eV off on average, and up to 0.9 and 1.2; the surface energy is untested."}, "notes": ["The band edges are the crystal's own, and leave out the face's states in the gap.", "The cut parts a slightly buckled plane of atoms, and a face that ends in the whole plane can have very different values.", "The cut breaks 4.0 Al–S (2.27 Å) and 4.0 Al–Te (2.56 Å) bonds per nm², for the two new faces together.", "The slab is bare and stoichiometric. A learned potential (PET-OMat) chose its cut and starting positions, from which r²SCAN+rVV10 relaxed it, with its middle held. A reconstruction may have been missed.", "The values leave out spin–orbit coupling.", "The remaining notes are on the crystal's structure and ground state.", "The gap in r²SCAN+rVV10 is typically 20 to 30% too narrow, by our tests."], "caution": "Some of these results are doubtful; see the notes after them.", "values": {"surface_energy_J_per_m2": 0.69, "ionisation_energy_eV": 5.73, "electron_affinity_eV": 2.65, "ionisation_energy_hse06_eV": 6.02, "electron_affinity_hse06_eV": 2.5, "gap_at_face_eV": 2.71, "empty_surface_states_below_conduction_bottom_eV": 0.37, "tensile_surface_stress_averaged_over_directions_N_per_m": -0.3, "outer_atoms_move_out_from_slab_middle_A": {"S": 0.13}}, "structure": {"cell": {"a": 7.061, "c": 10.098}, "sites": [["Al", "8b", 0, 0.2178, 0], ["Te", "4a", 0, 0, 0.5903], ["S", "8b", 0, 0.2592, 0.2234]], "relaxed_in": "r²SCAN+rVV10", "starting_structure": "a calculated one, made by putting other elements into a structure from the Materials Project or the Crystallography Open Database and relaxing it with the learned potential PET-OMat", "slab": {"atoms": 50, "thickness_A": 25.0, "surface_cell": {"a": 7.1, "b": 7.1, "gamma": 90.6}}}, "ground_state": {"method": "r²SCAN+rVV10", "program": "dft", "energy_above_hull_meV_per_atom": 0, "magnetic_order": "none"}, "notes_on_the_results": {"notes": ["Relaxing forms new Al–Te bonds of 2.50 Å in place of severed ones.", "It moves Al atoms by up to 2.2 Å, so the values are of a face that has rearranged, and may no longer end as it was cut."]}, "run_times": {"this_property": ["The learned potential PET-OMat, first guess at the structure, which DFT may not use (10 atoms): 9 s on 4 vCPUs (AMD EPYC).", "The learned potential PET-OMat, screening and relaxations of candidate slabs, 4 runs (at most 128 atoms): from 98 s (1 face) to 11 min (12 faces) on 16 vCPUs (AMD EPYC), summing to 17 min.", "r²SCAN+rVV10 relaxation in a fixed cell, 4 runs (cell with vacuum): from 21 s (30 atoms, 9 k-points, 6 steps) to 37 s (50 atoms, 9 k-points, 6 steps) on 16 vCPUs (AMD EPYC), summing to 2.0 min.", "r²SCAN+rVV10 single point, 14 runs: from 14 s (30 atoms, 9 k-points, cell with vacuum) to 4.2 min (80 atoms, 40 k-points, cell with vacuum) on 16 vCPUs (AMD EPYC), summing to 12 min.", "r²SCAN+rVV10 single point, 7 runs: from 10 s (10 atoms, 45 k-points) to 32 s (30 atoms, 4 k-points, cell with vacuum) on 4 vCPUs (AMD EPYC), summing to 2.1 min.", "r²SCAN+rVV10 single point with band energies, 2 runs (50 atoms, cell with vacuum): 49 s (9 k-points, bands at 20 k-points) and 50 s (6 k-points, bands at 14 k-points) on 16 vCPUs (AMD EPYC).", "r²SCAN+rVV10 single point with band energies (10 atoms, 3×3×3 k-mesh, bands at 1 k-point): 7 s on 4 vCPUs (AMD EPYC).", "HSE06 single point with band energies (10 atoms, 3×3×3 k-mesh, bands at 3 k-points): 12 s on 16 vCPUs (AMD EPYC).", "HSE06 single point, 2 runs (30 atoms, 4 k-points, cell with vacuum): 32 to 39 s each on 16 vCPUs (AMD EPYC).", "Together these used 9.4 vCPU-hours.", "These runs were for 6 cuts of its faces together."]}}